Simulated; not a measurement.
{"film": "amorphous Ga–Zn oxide (Ga:Zn = 1:5)", "defect": "one added H", "method": "Plane-wave PAW DFT in VASP 6.6.1, with the potentials In_d, Ga_d_GW, Zn, O and H, at 450 eV, in a periodic amorphous cell of about 72 metal atoms, made self-consistent at the one k-point (¼, ¼, ¼). Each run begins with a rough one in PBEsol, which in a charged cell gives a BRMIX warning, as it starts from neutral atoms. Every run is a single point at a structure that r²SCAN relaxed in our DFT code, in a cell that a learned potential had quenched. A defect's structure is a minimum from a search about one site. It needn't be the lowest there, nor its charge the stable one. The cell has one defect for about 100 O, and a uniform background cancels any charge. Its O are matched to the perfect film's by the least movement, which also names any vacant site, and a distance from the defect is from the nearest of that site and its H. The O K edge is the absorption of X-rays by one O's 1s electron, in the dipole approximation, as the mean of three polarisations. The cell is made self-consistent, without spin, with a whole 1s electron or half of one taken from that O and from the cell, in the meta-GGA r²SCAN or LAK. With that density held, the empty levels are found at four special k-points. A line's energy is its level, plus the cost in total energy of the whole hole in the same functional, plus one constant for each method, which puts crystalline ZnO's highest peak at 537.6 eV, the median of seven published spectra, which span 1.1 eV. Lines are Gaussians, 1 eV wide at half height, and there are no vibrations or excitations of a second electron. Everything is for 528 to 548 eV. The edge is where the cross-section first reaches 0.25 Mb, the mean energy is weighted by it, and a peak is a maximum that stands out by 3% of the highest. An initial-state shift is the depth of r²SCAN's 1s level with no hole, less the mean in the perfect cell. For that, the levels of the half of the atoms that lie furthest from the defect are aligned with the perfect cell's. The O is the hydroxyl's, or at a vacancy the one within 4 Å whose level the vacancy changes most, up or down. It's compared with the O at the same site of the perfect film. A film's spectrum would be the mean over all its O. The initial-state shifts aren't corrected for the charged defect's periodic images or background. In, Ga and Zn count as bonded to O within 2.65, 2.35 and 2.5 Å, and to H within 2.45, 2.2 and 2.25, and H to O within 1.3.", "film's_making": "The film is modelled by 7 cubic, periodic and stoichiometric cells of 150 atoms, with no surface and no hydrogen of their own. A learned potential cooled each from a melt, at 30 K/ps from 1,900 to 700 K, at no pressure. Most compositions were cooled more slowly, but those like this one then tend to crystallise. 1 more of this film's cells was dropped for beginning to crystallise. r²SCAN relaxed the cells to zero pressure, though a cube keeps a shear stress of about 1 GPa, and aged them: it put a vacancy (neutral, and +2) or a proton at each O, or a hydride beside each metal atom, relaxed, undid that and relaxed again, and kept any form that was over 0.04 eV lower with no O–O or metal–metal bond. A wider search can still find lower ones. A sputtered or ALD film isn't made so, and its structure may differ.", "known_errors": "At three sites in r²SCAN with a whole hole, a 3×3×3 mesh in place of the four k-points changed the cross-section by 1% on average, and moved the edge and peaks by at most 0.1 eV, though a faint peak can come or go. No larger cell was tried, and no second code has repeated a spectrum.", "lab_check": "Six measured peaks of crystalline β-Ga₂O₃, In₂O₃ and Mg(OH)₂ were compared with our nearest ones. On the scale that we had fixed beforehand, from the highest peaks of ZnO and MgO, r²SCAN's with a whole hole were 1.0 eV off on average, or 30% of the peaks' spacing, which misses our bar of 15%. That matched different peaks of MgO, so after seeing the spectra we set the scale here on ZnO alone. On it the miss is 0.5 eV (15%) with a whole hole in either functional, which is no fresh test. Half a hole does as well on the oxides, but gives no separate first peak in the hydroxide. The heights weren't checked, and we found no measured spectrum of a film like these or of a defect.", "series": "O K edges: added H atoms in amorphous Ga–Zn oxide (Ga:Zn = 1:5)", "cell": {"name": "cell 7, site 131", "atoms_with_no_defect": "Ga12 Zn60 O78", "side_Å": 12.29, "film's_density_g/cm³": 5.27}, "charge": "+1", "hydrogen_is": "a hydroxyl", "atoms_within_4_Å_of_the_defect_or_described_below,_by_their_numbers_in_this_cell,_xyz_in_Å": "H 150: 0.00 0.00 0.00; O 143: -0.07 1.00 -0.05; O 89: -0.12 -1.67 -0.25; Zn 67: -2.12 1.27 -0.18; Zn 63: 0.88 2.05 1.25; Zn 36: -1.62 -1.49 -1.45; Zn 51: 1.12 1.87 -1.53; Zn 20: 1.62 -2.01 -0.83; O 140: -2.04 0.44 2.03; O 82: -2.13 0.35 -1.95; O 125: 2.61 0.61 -1.43; Zn 15: -0.69 -0.39 3.09; Zn 57: -0.71 -3.13 0.95; O 76: 2.07 -1.13 2.50; O 131: 0.82 3.52 -0.46; O 80: -3.27 -1.61 -0.25; O 97: 2.82 1.95 1.36; O 91: -0.64 -2.28 2.86; Zn 19: -3.29 -1.05 1.62; Ga 11: -1.37 1.29 -3.34; Ga 2: 3.69 1.09 -0.01; O 139: 0.26 2.18 -3.20", "about_this_form": ["The film doesn't go back once this defect is undone, so its changes include a lasting rearrangement."], "O": "atom 143", "is": "a hydroxyl's O", "neighbours_(and_how_many_O_each_metal_has)": "Zn at 1.92 Å (4 O), Zn at 2.08 Å (5 O), Zn at 2.09 Å (4 O); H at 1.003 Å", "from_the_defect_Å": 1.0, "in_the_perfect_film": "Zn at 1.87 Å (4 O), Zn at 2.00 Å (4 O), Zn at 2.04 Å (4 O), Zn at 2.05 Å (4 O)", "moved_from_there_Å": 0.32, "initial-state_shift_in_r²SCAN_eV": 0.85, "of_which_the_change_from_the_perfect_film_eV": 0.9, "absorption_in_the_perfect_film": {"cross-section_in_Mb_at_every_0.5_eV_from_528_eV": {"r²SCAN, whole hole": "0.00 0.00 0.00 0.00 0.00 0.01 0.06 0.15 0.36 0.68 0.90 0.94 0.93 0.83 0.68 0.57 0.55 0.63 0.76 0.79 0.78 0.68 0.54 0.47 0.53 0.61 0.59 0.52 0.44 0.40 0.43 0.48 0.56 0.63 0.65 0.60 0.48 0.40 0.40 0.39 0.34", "r²SCAN, half a hole": "0.00 0.00 0.00 0.00 0.01 0.04 0.10 0.22 0.42 0.66 0.82 0.95 0.99 0.89 0.74 0.62 0.63 0.78 0.90 0.94 0.95 0.80 0.62 0.59 0.67 0.71 0.68 0.60 0.52 0.50 0.52 0.60 0.68 0.75 0.78 0.69 0.55 0.51 0.50 0.44 0.38", "LAK, whole hole": "0.00 0.00 0.00 0.00 0.00 0.03 0.08 0.21 0.44 0.73 0.87 0.88 0.87 0.76 0.62 0.55 0.53 0.62 0.72 0.77 0.76 0.63 0.50 0.46 0.53 0.59 0.56 0.50 0.42 0.39 0.42 0.47 0.55 0.61 0.63 0.58 0.47 0.40 0.39 0.37 0.33"}, "peaks_in_eV_(and_Mb)": {"r²SCAN, whole hole": "533.6 (0.94), 537.6 (0.79), 540.6 (0.61), 544.8 (0.66)", "r²SCAN, half a hole": "533.9 (0.99), 537.8 (0.96), 540.5 (0.71), 544.9 (0.78)", "LAK, whole hole": "533.6 (0.88), 537.7 (0.78), 540.6 (0.59), 544.9 (0.63)"}, "edge_eV": {"r²SCAN, whole hole": 531.77, "r²SCAN, half a hole": 531.6, "LAK, whole hole": 531.61}, "mean_energy_eV": {"r²SCAN, whole hole": 539.0, "r²SCAN, half a hole": 539.19, "LAK, whole hole": 538.94}}, "absorption_with_the_defect": {"cross-section_in_Mb_at_every_0.5_eV_from_528_eV": {"r²SCAN, whole hole": "0.00 0.00 0.00 0.00 0.00 0.00 0.00 0.00 0.01 0.04 0.12 0.26 0.49 0.70 0.77 0.77 0.76 0.70 0.68 0.73 0.88 1.16 1.41 1.51 1.27 0.87 0.63 0.53 0.50 0.53 0.55 0.49 0.42 0.40 0.45 0.50 0.52 0.49 0.45 0.39 0.36", "r²SCAN, half a hole": "0.00 0.00 0.00 0.00 0.00 0.00 0.00 0.01 0.03 0.08 0.16 0.30 0.47 0.60 0.67 0.72 0.69 0.62 0.59 0.63 0.74 0.82 0.92 1.13 1.33 1.43 1.28 0.98 0.82 0.82 0.79 0.66 0.57 0.56 0.61 0.66 0.64 0.61 0.54 0.48 0.46", "LAK, whole hole": "0.00 0.00 0.00 0.00 0.00 0.00 0.00 0.00 0.01 0.05 0.13 0.28 0.51 0.70 0.73 0.74 0.75 0.69 0.68 0.73 0.88 1.16 1.37 1.43 1.21 0.84 0.62 0.53 0.50 0.52 0.53 0.49 0.41 0.38 0.43 0.48 0.51 0.49 0.45 0.40 0.37"}, "peaks_in_eV_(and_Mb)": {"r²SCAN, whole hole": "535.7 (0.77), 539.4 (1.52), 542.8 (0.55), 545.9 (0.52)", "r²SCAN, half a hole": "535.6 (0.72), 540.4 (1.43), 545.5 (0.66)", "LAK, whole hole": "535.8 (0.75), 539.4 (1.44), 546.0 (0.51)"}, "edge_eV": {"r²SCAN, whole hole": 533.47, "r²SCAN, half a hole": 533.35, "LAK, whole hole": 533.42}, "mean_energy_eV": {"r²SCAN, whole hole": 539.9, "r²SCAN, half a hole": 540.51, "LAK, whole hole": 539.88}}, "change_from_the_perfect_film_eV": {"edge": {"r²SCAN, whole hole": 1.7, "r²SCAN, half a hole": 1.75, "LAK, whole hole": 1.82}, "mean energy": {"r²SCAN, whole hole": 0.9, "r²SCAN, half a hole": 1.32, "LAK, whole hole": 0.94}}, "run_times": ["r²SCAN ground state, with core levels and field gradients, in VASP, 2 runs (150 to 151 atoms): 501 to 588 s each on 16 vCPUs (AMD EPYC, Intel Xeon).", "r²SCAN single point with a core hole, and its absorption at that density, in VASP, 2 runs (150 to 151 atoms): 1,471 to 1,583 s each on 16 vCPUs (AMD EPYC, Intel Xeon).", "r²SCAN single point with half a core hole, and its absorption at that density, in VASP, 2 runs (150 to 151 atoms): 1,080 to 1,266 s each on 16 vCPUs (AMD EPYC, Intel Xeon).", "LAK single point with a core hole, and its absorption at that density, in VASP, 2 runs (150 to 151 atoms): 1,407 to 1,527 s each on 16 vCPUs (AMD EPYC).", "LAK ground state, with core levels and field gradients, in VASP, 2 runs (150 to 151 atoms): 653 to 666 s each on 16 vCPUs (AMD EPYC)."]}